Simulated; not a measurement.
{"formula": "C20H31N8O11V3Zn2", "space_group": "P1", "property": "orbital make-up of the electronic states", "method": {"name": "r²SCAN+rVV10, with Löwdin's projections of the states", "program": "our DFT code", "known_error": "In our tests on 61 crystals, our DFT code and VASP agreed within 0.05 eV on a centre and 1 point on a share nine times in ten, but another choice of orbitals often changes a share by 10 to 60% of itself, and typically moves a centre by 0.1 eV, or by 0.3 for an early metal's d and 0.7 for a metal's p."}, "notes": ["Our DFT code projects the states on free atoms' orbitals, made orthogonal by Löwdin's method, and our own script averages over energy, so counts and shares are approximate.", "A shell's centre is the mean energy of the middle 80% of its filled states, over all its element's atoms, and its marks are the means around their 10% and 90% points. Its count includes its share of the bonds, so a formally empty shell has one too.", "In our tests against measurement (in arXiv:1505.05245 and arXiv:2007.11150), r²SCAN put the d states of Zn and Cd 1.6 to 3.2 eV too high.", "Energies are from the valence-band top, and states are counted down to −12 eV, or −17 for Zn 3d. A shell may have gaps between its marks, so its centre is a mean and needn't be a level. Weight in a distant band can pull a mark far out, and the centre too.", "The shares of the highest filled and the lowest empty state are means over any states that are degenerate with them. Those within 0.3 eV can differ, since a flatter band nearby can outweigh that state.", "The rest of the states lies in shells that aren't named, such as most elements' outer s, or in no orbital, as between the atoms. Most metals' empty p shells aren't projected on, so their neighbours' counts and shares take in part of that weight.", "The remaining notes are on the crystal's structure and ground state.", "The gap in r²SCAN+rVV10 is typically 20 to 30% too narrow, by our tests."], "caution": "Some of these results are doubtful; see the notes after them.", "values": {"filled_shells": {"Zn 3d": {"electrons_per_atom": 9.9, "centre_eV": -4.42, "lower_mark_eV": -5.5, "upper_mark_eV": -2.1}, "V 3d": {"electrons_per_atom": 3.0, "centre_eV": -3.56, "lower_mark_eV": -4.9, "upper_mark_eV": -2.2}, "C 2p": {"electrons_per_atom": 2.8, "centre_eV": -4.93, "lower_mark_eV": -9.3, "upper_mark_eV": -0.7}, "O 2p": {"electrons_per_atom": 4.9, "centre_eV": -2.64, "lower_mark_eV": -5.1, "upper_mark_eV": -1.0}, "N 2p": {"electrons_per_atom": 3.5, "centre_eV": -5.05, "lower_mark_eV": -10.2, "upper_mark_eV": -1.3}, "H 1s": {"electrons_per_atom": 0.7, "centre_eV": -5.73, "lower_mark_eV": -9.8, "upper_mark_eV": -2.8}}, "shares_within_0.3_eV_of_the_valence_band_top_percent": {"C 2p": 89, "N 2p": 6, "O 2p": 3, "the rest": 1}, "shares_within_0.3_eV_of_the_conduction_band_bottom_percent": {"V 3d": 75, "O 2p": 20, "the rest": 4}, "shares_of_the_highest_filled_state_percent": {"C 2p": 90, "N 2p": 6, "O 2p": 2, "H 1s": 1, "the rest": 1}, "shares_of_the_lowest_empty_state_percent": {"V 3d": 76, "O 2p": 18, "H 1s": 1, "the rest": 5}}, "structure": {"cell": {"a": 8.271, "b": 9.644, "c": 9.69, "alpha": 67.17, "beta": 83.82, "gamma": 83.66}, "sites": [["Zn", "1a", 0.0072, 0.0034, -0.0042], ["Zn", "1a", 0.2169, 0.2084, 0.6722], ["V", "1a", 0.1379, 0.9358, 0.5697], ["V", "1a", 0.4255, 0.1043, 0.3488], ["V", "1a", 0.847, 0.1006, 0.3066], ["C", "1a", 0.0145, 0.4091, 0.4161], ["C", "1a", 0.0389, 0.5091, 0.5777], ["C", "1a", 0.1986, 0.6959, 0.0519], ["C", "1a", 0.2305, 0.8005, 0.2083], ["C", "1a", 0.2863, 0.5927, 0.1642], ["C", "1a", 0.3928, 0.5967, 0.3985], ["C", "1a", 0.455, 0.3088, 0.8088], ["C", "1a", 0.5444, 0.9228, 0.9279], ["C", "1a", 0.5514, 0.6402, 0.8043], ["C", "1a", 0.5871, 0.2397, 0.6374], ["C", "1a", 0.5693, 0.636, 0.3711], ["C", "1a", 0.5773, 0.8078, 0.7316], ["C", "1a", 0.6507, 0.9695, 0.9965], ["C", "1a", 0.6824, 0.373, 0.9178], ["C", "1a", 0.6656, 0.5755, 0.261], ["C", "1a", 0.6996, 0.2797, 0.7058], ["C", "1a", 0.7081, 0.5409, 0.8509], ["C", "1a", 0.7952, 0.8794, 0.8455], ["C", "1a", 0.8428, 0.6124, 0.2327], ["C", "1a", 0.9482, 0.6116, 0.4681], ["O", "1a", 0.0874, 0.1892, 0.8651], ["O", "1a", 0.1372, 0.3624, 0.0274], ["O", "1a", 0.0935, 0.7636, 0.6612], ["O", "1a", 0.1748, 0.0057, 0.6972], ["O", "1a", 0.3159, 0.9366, 0.4468], ["O", "1a", 0.3532, 0.2261, 0.4239], ["O", "1a", 0.3887, 0.1729, 0.1709], ["O", "1a", 0.641, 0.0595, 0.3718], ["O", "1a", 0.8574, 0.2817, 0.2157], ["O", "1a", 0.9173, 0.0127, 0.1919], ["O", "1a", 0.9699, 0.0422, 0.4632], ["N", "1a", 0.0801, 0.3838, 0.5432], ["N", "1a", 0.164, 0.8251, 0.0814], ["N", "1a", 0.3053, 0.6612, 0.2617], ["N", "1a", 0.4342, 0.2584, 0.7029], ["N", "1a", 0.6136, 0.3229, 0.8139], ["N", "1a", 0.638, 0.8665, 0.8327], ["N", "1a", 0.8073, 0.9423, 0.9435], ["N", "1a", 0.9329, 0.5459, 0.3674], ["H", "1a", 0.0229, 0.3334, 0.3576], ["H", "1a", 0.0354, 0.3426, 0.0907], ["H", "1a", 0.0788, 0.5188, 0.6755], ["H", "1a", 0.1066, 0.2533, 0.918], ["H", "1a", 0.1581, 0.6854, 0.9544], ["H", "1a", 0.2207, 0.2938, 0.0907], ["H", "1a", 0.2263, 0.8787, 0.2639], ["H", "1a", 0.3316, 0.4773, 0.1868], ["H", "1a", 0.3272, 0.6389, 0.4799], ["H", "1a", 0.3601, 0.3335, 0.8831], ["H", "1a", 0.3858, 0.4749, 0.4402], ["H", "1a", 0.4131, 0.928, 0.9345], ["H", "1a", 0.4622, 0.6196, 0.9008], ["H", "1a", 0.463, 0.8731, 0.6941], ["H", "1a", 0.4953, 0.6124, 0.7218], ["H", "1a", 0.5746, 0.7586, 0.3317], ["H", "1a", 0.6045, 0.1982, 0.5481], ["H", "1a", 0.599, 0.3442, 0.0185], ["H", "1a", 0.612, 0.6255, 0.1522], ["H", "1a", 0.625, 1.0224, 0.077], ["H", "1a", 0.6227, 0.5863, 0.4801], ["H", "1a", 0.6595, 0.4532, 0.3001], ["H", "1a", 0.6647, 0.8318, 0.6339], ["H", "1a", 0.7623, 0.5655, 0.9363], ["H", "1a", 0.7981, 0.3069, 0.9482], ["H", "1a", 0.7979, 0.5648, 0.7547], ["H", "1a", 0.8308, 0.2771, 0.6922], ["H", "1a", 0.8516, 0.7339, 0.1917], ["H", "1a", 0.8951, 0.8407, 0.7847], ["H", "1a", 0.9054, 0.5712, 0.1497], ["H", "1a", 0.8978, 0.7247, 0.4499]], "relaxed_in": "r²SCAN+rVV10", "starting_structure": "a measured one from the Crystallography Open Database"}, "ground_state": {"method": "r²SCAN+rVV10", "program": "our DFT code", "energy_above_hull_meV_per_atom": 135, "magnetic_order": "none"}, "notes_on_the_results": {"notes": ["What a shell has below the lowest energy that is counted, as in the 2s bands of N, O and F, is left out, so its count can be short. That limit may run through a band here, so the marks and centres of N 2p may depend on it.", "The remaining notes are on the crystal's structure and ground state.", "Its volume ends 6% smaller than in the measured structure from which it began."]}, "run_times": {"this_property": ["Our DFT code, r²SCAN+rVV10 single point with density of states (75 atoms, 3×3×3 k-mesh, 7×7×7 k-mesh for the density of states): 10 min on 16 vCPUs (AMD EPYC)."]}}